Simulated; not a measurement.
{"material": "amorphous Si₁₂Ge₉Te₆₀Se₁₉", "family": "selector and phase-change alloys", "design": {"base": "Te", "second": "Ge", "second_percent": 9, "third": "Se", "third_percent": 19, "fourth": "Si", "fourth_percent": 12}, "nominal_atomic_percent": {"Ge": 9.0, "Se": 19.0, "Si": 12.0, "Te": 60.0}, "method": "One cell of this glass, which learned potentials quenched from the melt and DFT then relaxed. One cell's values scatter about the glass's. The melts were cooled under a load, which was chosen to bring six trial glasses near their measured densities. So fast a quench leaves more disorder than a real glass has, and the composition may really crystallise or unmix. VASP then calculated the cells in r²SCAN+rVV10 at one k-point, without spin. A cell counts as relaxed if no force is over 0.15 eV/Å. A learned potential proposes how the ions follow a strain or a field, and directions in which it slides are pinned. That can leave one cell's modulus a fifth too high. The moduli are Voigt's averages, an upper bound. Neighbours are counted within 0.4 Å of the sum of their covalent radii but not across four-membered rings, and their means are over the atoms. The mean bond length averages each kind of bond's median. The formation energy is from the elements' crystals and molecules, whose runs had their own cutoff and k-meshes, with no correction. The electrons' responses are plain r²SCAN's. The spectrum is of independent electrons on a finer mesh, with the empty bands raised by HSE06's shift. Tauc's line is fitted where α is 100,000 to 400,000 per cm. The index is at 1550 nm, from that spectrum alone. The index leaves out the defects' absorption, below the Tauc gap or under 0.25 eV in r²SCAN. A nearly gapless cell's index can be a fifth from the others'.", "check_against_measurements": {"summary": "Against measurements on chalcogenide films and glasses, this method's mean error, and its root-mean-square error in a change, were: density 3% low and 4% (32 cases, and 1 with no value); Young's modulus 14% low and 20% (32 cases); index 7% high and 11% (18 cases); dielectric constant κ 4% high and 24% (8 cases, and 2 with no value); Tauc gap 22% low and 29% (27 cases). Over amorphous materials of all sorts, they were 1% high and 2% for 50 bond lengths, and 1% high and 13% for 53 coordination numbers. Between like materials the Tauc gap did no better than predicting no change. There were too few cases to judge dielectric constant κ. No formation energy or thermal conductivity was compared.", "properties": {"density": {"bar": "met", "least_change_taken_as_resolved": "10%"}, "Young's modulus": {"bar": "missed, with an error in a change of 20%, against a bar of 13% and 44% for predicting no change", "least_change_taken_as_resolved": "22%"}, "refractive index": {"bar": "missed, with an error in a change of 11%, against a bar of 3.5% and 22% for predicting no change", "least_change_taken_as_resolved": "13%"}, "mean bond length": {"bar": "missed, with an error in a change of 2.7% among films, against a bar of 2% and 22% for predicting no change", "least_change_taken_as_resolved": "4%"}, "mean coordination number": {"bar": "missed, with an error in a change of 13% (15% among films), against a bar of 10% and 69% for predicting no change", "least_change_taken_as_resolved": "17%"}}, "failed": {"Tauc gap, between like materials": "an error in a change of 29%, against a bar of 9% and 24% for predicting no change"}}, "atoms_in_the_cell": {"Ge": 9, "Se": 19, "Si": 12, "Te": 60}, "density_g_per_cm3": 4.87, "youngs_modulus_gpa": 16.906, "mean_coordination": 2.5, "mean_bond_length_angstrom": 2.576, "formation_energy_ev_per_atom": -0.042, "refractive_index": 3.694, "tauc_gap_ev": 1.011, "bulk_modulus_gpa": 13.379, "shear_modulus_gpa": 6.556, "hse06_gap_between_levels_at_gamma_ev": 0.551, "failures": ["It gave no response to a field. Its Born charges missed their sum rule by over 0.1 e an atom, as a stalled run's can, and it is left out."], "structure_from_the_learned_potential": {"cubic_cell_side_angstrom": 15.044, "positions_angstrom": {"Ge": [[2.353, 14.546, 9.971], [11.36, 10.71, 12.391], [10.601, 14.065, 3.323], [14.526, 8.569, 11.673], [4.369, 3.752, 5.194], [7.594, 8.331, 14.221], [7.592, 11.84, 12.29], [14.882, 11.327, 2.92], [7.66, 7.79, 4.776]], "Se": [[9.27, 7.046, 8.676], [7.551, 0.809, 14.719], [1.618, 8.373, 12.762], [9.294, 1.963, 11.037], [3.714, 9.356, 4.145], [3.237, 14.841, 7.749], [9.342, 6.08, 4.886], [6.717, 4.45, 9.41], [3.651, 5.747, 4.071], [5.921, 12.623, 13.809], [4.026, 3.363, 7.533], [3.907, 5.573, 13.448], [7.428, 6.735, 12.457], [3.178, 11.108, 7.511], [9.733, 3.511, 7.499], [2.208, 7.751, 6.888], [6.75, 3.762, 5.388], [10.932, 9.919, 10.212], [6.56, 7.31, 2.697]], "Si": [[6.307, 3.116, 7.57], [5.178, 7.267, 12.544], [2.042, 6.181, 12.245], [12.86, 3.13, 0.927], [9.416, 1.6, 8.741], [5.98, 1.424, 1.212], [2.285, 9.798, 5.87], [3.994, 7.502, 5.481], [5.73, 14.929, 13.668], [8.941, 4.862, 9.147], [2.268, 13.05, 6.722], [10.433, 6.926, 6.677]], "Te": [[0.285, 2.104, 7.888], [14.776, 14.312, 9.941], [0.295, 13.872, 3.085], [12.297, 5.483, 0.111], [0.027, 10.246, 9.765], [11.55, 12.452, 5.152], [12.586, 11.478, 9.031], [8.875, 12.889, 1.784], [6.429, 0.62, 3.614], [3.871, 0.458, 0.251], [9.539, 3.944, 14.586], [14.75, 7.401, 3.219], [2.805, 13.054, 4.252], [12.378, 11.0, 2.167], [13.131, 9.386, 13.741], [12.554, 5.645, 6.702], [2.656, 5.768, 9.879], [11.124, 1.571, 15.007], [14.811, 13.15, 7.106], [5.144, 9.157, 14.241], [4.406, 7.902, 10.186], [10.906, 9.376, 6.529], [0.798, 4.347, 6.368], [6.539, 12.964, 3.21], [14.983, 6.316, 0.548], [8.582, 3.663, 2.123], [2.869, 1.636, 11.376], [5.918, 3.926, 1.507], [13.616, 7.875, 8.002], [11.365, 13.309, 12.712], [9.804, 1.128, 4.601], [9.074, 13.623, 11.123], [1.248, 9.853, 1.275], [14.879, 10.332, 5.383], [12.443, 1.78, 5.038], [12.331, 3.948, 3.261], [6.084, 7.527, 6.838], [7.21, 0.727, 7.853], [14.397, 1.441, 11.811], [0.065, 14.922, 14.189], [0.836, 12.333, 12.726], [3.156, 1.855, 3.896], [5.575, 1.114, 11.462], [8.949, 10.028, 4.601], [11.535, 0.273, 8.366], [5.978, 12.781, 9.594], [13.772, 6.321, 10.554], [10.096, 13.002, 7.463], [0.033, 4.812, 12.809], [3.408, 12.472, 11.095], [9.195, 10.445, 13.966], [0.657, 3.173, 3.832], [13.153, 2.928, 9.357], [2.441, 11.888, 14.945], [10.396, 4.304, 11.141], [12.551, 14.264, 1.578], [8.719, 7.344, 1.305], [6.82, 10.267, 10.373], [12.196, 8.305, 3.049], [0.194, 2.404, 0.629]]}}, "structure_relaxed_by_dft": {"cubic_cell_side_angstrom": 15.125, "positions_angstrom": {"Ge": [[2.432, 14.61, 10.035], [11.42, 10.845, 12.533], [10.632, 14.075, 3.427], [14.595, 8.738, 11.779], [4.426, 3.73, 5.139], [7.629, 8.34, 14.317], [7.637, 11.872, 12.47], [14.914, 11.491, 2.96], [7.747, 7.723, 4.767]], "Se": [[9.285, 7.128, 8.651], [7.646, 0.728, 14.881], [1.61, 8.499, 12.867], [9.293, 2.075, 11.046], [3.769, 9.386, 4.14], [3.185, 14.889, 7.736], [9.468, 6.061, 4.898], [6.714, 4.517, 9.4], [3.672, 5.731, 4.004], [5.928, 12.673, 13.918], [4.023, 3.361, 7.478], [3.882, 5.652, 13.474], [7.425, 6.819, 12.484], [3.303, 11.132, 7.55], [9.755, 3.579, 7.489], [2.252, 7.729, 6.836], [6.806, 3.735, 5.401], [11.011, 9.984, 10.361], [6.621, 7.211, 2.702]], "Si": [[6.31, 3.147, 7.582], [5.17, 7.346, 12.584], [2.026, 6.322, 12.284], [12.922, 3.312, 0.789], [9.472, 1.677, 8.76], [6.041, 1.323, 1.273], [2.42, 9.815, 5.929], [4.031, 7.476, 5.405], [5.821, 14.989, 13.775], [8.936, 4.932, 9.129], [2.398, 13.045, 6.659], [10.517, 6.952, 6.699]], "Te": [[0.31, 2.082, 7.919], [14.936, 14.299, 10.147], [0.096, 14.051, 3.142], [12.332, 5.755, 0.213], [15.087, 10.365, 9.831], [11.633, 12.591, 5.366], [12.51, 11.619, 9.141], [8.945, 12.827, 1.868], [6.425, 0.461, 3.651], [3.926, 0.441, 0.224], [9.559, 4.123, 14.669], [14.933, 7.358, 3.301], [2.778, 13.076, 4.216], [12.392, 10.927, 2.321], [13.225, 9.561, 13.872], [12.687, 5.721, 6.756], [2.614, 5.912, 9.916], [11.326, 1.996, 14.453], [14.982, 12.877, 6.979], [5.185, 9.154, 14.397], [4.391, 8.046, 10.254], [11.007, 9.432, 6.55], [0.775, 4.26, 6.289], [6.592, 12.88, 3.244], [14.991, 6.584, 0.52], [8.728, 3.524, 2.128], [2.989, 1.665, 11.379], [6.029, 3.815, 1.651], [13.745, 7.985, 7.992], [11.279, 13.42, 12.894], [9.741, 1.047, 4.677], [9.013, 13.693, 11.226], [1.271, 10.037, 1.371], [15.018, 10.437, 5.51], [12.361, 1.813, 5.105], [12.32, 3.855, 3.216], [6.109, 7.482, 6.782], [7.253, 0.765, 7.93], [14.383, 1.26, 11.863], [0.146, 14.922, 14.253], [0.874, 12.452, 12.838], [3.139, 1.854, 3.85], [5.66, 1.111, 11.573], [9.018, 9.973, 4.601], [11.593, 0.322, 8.404], [6.051, 12.747, 9.595], [13.77, 6.481, 10.717], [10.055, 13.012, 7.616], [15.088, 4.976, 12.841], [3.517, 12.564, 11.191], [9.258, 10.475, 14.116], [0.684, 3.231, 3.691], [13.154, 2.831, 9.285], [2.495, 12.002, 15.091], [10.368, 4.406, 11.145], [12.611, 14.279, 1.699], [8.754, 7.266, 1.28], [6.899, 10.302, 10.511], [12.389, 8.317, 3.449], [0.135, 2.565, 0.405]]}}, "run_times": ["melt and quench on a learned NEP in LAMMPS, and an anneal on PET-MAD-S 1.6, 6 runs (100 atoms): 1,067 to 1,116 s each on 4 vCPUs (AMD EPYC).", "r²SCAN+rVV10 relaxation in VASP, 6 runs (100 atoms): 780 to 1,522 s each on 16 vCPUs (AMD EPYC).", "r²SCAN response to a field in VASP, 3 runs (100 atoms): 6,301 to 13,716 s each on 16 vCPUs (AMD EPYC).", "r²SCAN+rVV10 force constants in VASP, 2 runs (100 atoms): 661 to 1,062 s each on 16 vCPUs (AMD EPYC).", "r²SCAN+rVV10 elastic constants in VASP, 6 runs (100 atoms): 1,237 to 1,712 s each on 16 vCPUs (AMD EPYC).", "HSE06 levels in VASP, 4 runs (100 atoms): 228 to 284 s each on 16 vCPUs (AMD EPYC).", "r²SCAN optical spectrum in VASP, 4 runs (100 atoms): 648 to 1,608 s each on 16 vCPUs (AMD EPYC, Intel Xeon).", "r²SCAN response to a field in VASP, with no result: 74 s on 16 vCPUs (Intel Xeon)."]}